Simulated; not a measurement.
{"formula": "Nb4MoRu", "space_group": "P4/mmm", "property": "electric field gradients and quadrupole couplings", "method": {"name": "r²SCAN", "program": "dft", "known_error": "In our tests on 74 crystals, 83 quadrupole couplings of various elements lay typically 10% from the measured ones, and within 25% four times in five, though small ones can be far off."}, "notes": ["The gradients are for atoms at rest. Vzz is the tensor's principal value of largest size. A coupling is the size of eQVzz/h, for the isotope's tabulated quadrupole moment Q (Stone, IAEA, INDC(NDS)-0833, 2021). A site's number counts its element's sites in the structure's order."], "caution": "Some of these results are doubtful; see the notes after them.", "structure": {"cell": {"a": 3.213, "c": 9.777}, "sites": [["Nb", "2g", 0, 0, 0.3389], ["Nb", "2h", 0.5, 0.5, 0.163], ["Mo", "1a", 0, 0, 0], ["Ru", "1d", 0.5, 0.5, 0.5]], "relaxed_in": "r²SCAN", "starting_structure": "a calculated one from the Alexandria database"}, "values": {"sites": {"Nb1": {"Vzz_1e21_V_per_m2": 0.12, "asymmetry": 0.0, "Vzz_axis": "along c", "isotope": "93Nb", "quadrupole_coupling_size_MHz": 0.959, "highest_NQR_line_MHz": 0.16}, "Nb2": {"Vzz_1e21_V_per_m2": 3.44, "asymmetry": 0.0, "Vzz_axis": "along c", "isotope": "93Nb", "quadrupole_coupling_size_MHz": 26.6, "highest_NQR_line_MHz": 4.44}, "Mo": {"Vzz_1e21_V_per_m2": 0.3, "asymmetry": 0.0, "isotope": "95Mo", "quadrupole_coupling_size_MHz": 0.157, "highest_NQR_line_MHz": 0.047}, "Ru": {"Vzz_1e21_V_per_m2": -5.29, "asymmetry": 0.0, "isotope": "101Ru", "quadrupole_coupling_size_MHz": 58.8, "highest_NQR_line_MHz": 17.6}}}, "ground_state": {"method": "r²SCAN", "program": "dft", "energy_above_hull_meV_per_atom": 13, "magnetic_order": "none"}, "notes_on_the_results": {"notes": ["At Nb1, a coarser mesh of k-points changes the gradient by 21%.", "By Löwdin's projections, Nb1's d orbitals hold 4.20 electrons, and dxy + dx²−y² − (dxz + dyz)/2 − dz² is −0.01, with z along the axis of Vzz; Nb2's d orbitals hold 4.30 electrons, and dxy + dx²−y² − (dxz + dyz)/2 − dz² is 0.00, with z along the axis of Vzz. These counts move charge from anions to cations, so they compare only between sites with like neighbours, and to about 0.03 electron. A positive imbalance makes Vzz more positive, but uneven p orbitals, which aren't counted, often outweigh it.", "At Mo and Ru, a coarser mesh of k-points may change the gradient by up to a quarter, or by 0.04 × 10²¹ V/m² where it is small."]}, "run_times": {"this_property": ["r²SCAN single point with electric field gradients (6 atoms, 3,888 k-points): 11 s on 16 vCPUs (AMD EPYC).", "r²SCAN single point with electric field gradients (6 atoms, 1,800 k-points): 14 s on 4 vCPUs (AMD EPYC).", "r²SCAN single point (6 atoms, 864 k-points): 16 s on 4 vCPUs (AMD EPYC).", "Together these used 4.9 vCPU-minutes."]}}